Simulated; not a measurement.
{"series": "Ions by the loss of EtCp from Ir(EtCp)L (L neutral), in the gas", "what_changes": "the ligand L", "about": "These values are gathered from the members' own records, and the series may have further members that aren't given here. A pair of members is compared in the methods that have both. The methods disagree on it if two put it in opposite orders, each by more than any stated margin, and it's otherwise too close to tell if one is within that margin. Signs are counted likewise. A percentage is null where the mean size is within the margin. Agreement between methods doesn't show that they're right.", "quantities": [{"quantity": "the threshold at 0 K of dissociative attachment, with the electron on what is lost, in eV", "methods_and_checks": ["A threshold is the least energy that an electron has to bring for the parts at rest, with no barrier or resonance calculated, and a negative one means that the step gives out energy. Single points in PySCF, in a triple-zeta basis with diffuse functions (quadruple zeta for CCSD(T)), on ωB97X-D3(BJ) structures, with a shared spin–orbit shift and, unless the value is vertical, zero-point energy. A member may never have been made. Each ion has the lowest form that any start reached. Other isomers weren't searched for, and may lie lower. Thresholds of attachment aren't checked against measurements."], "members": [{"member": "e⁻ + Ir(EtCp)(cod) → Ir(cod) + EtCp⁻ (L = cod, 1,5-cyclooctadiene)", "ωB97M-V": 3.45, "PBE0-D3(BJ)": 3.35, "r²SCAN-D4": 3.21, "B2GP-PLYP-D3(BJ)": 3.57}, {"member": "e⁻ + Ir(EtCp)(C2H4) → Ir(C2H4) + EtCp⁻ (L = C2H4, ethylene)", "ωB97M-V": 2.28, "PBE0-D3(BJ)": 2.36, "r²SCAN-D4": 2.32, "B2GP-PLYP-D3(BJ)": 2.47}, {"member": "e⁻ + Ir(EtCp)(CO) → Ir(CO) + EtCp⁻ (L = CO, carbonyl)", "note": "The singlet of Ir(EtCp)(CO) lies too close to its triplet to be sure of its spin.", "ωB97M-V": 1.54, "PBE0-D3(BJ)": 1.63, "r²SCAN-D4": 1.67, "B2GP-PLYP-D3(BJ)": 1.59}], "agreement": {"margin": 0.05, "all methods": {"on_each_member's_sign": {"agree": 3, "disagree": 0}, "on_each_pair's_order": {"agree": 3, "disagree": 0}}, "PBE0-D3(BJ) against ωB97M-V": {"on_each_member's_sign": {"agree": 3, "disagree": 0}, "on_each_pair's_order": {"agree": 3, "disagree": 0}, "mean_difference": 0.0233, "mean_absolute_difference_as_percent_of_the_mean_size": 3.7, "mean_absolute_difference_in_changes_between_members_as_percent_of_their_mean_size": 9.9}, "r²SCAN-D4 against ωB97M-V": {"on_each_member's_sign": {"agree": 3, "disagree": 0}, "on_each_pair's_order": {"agree": 3, "disagree": 0}, "mean_difference": -0.0233, "mean_absolute_difference_as_percent_of_the_mean_size": 5.6, "mean_absolute_difference_in_changes_between_members_as_percent_of_their_mean_size": 19.4}, "B2GP-PLYP-D3(BJ) against ωB97M-V": {"on_each_member's_sign": {"agree": 3, "disagree": 0}, "on_each_pair's_order": {"agree": 3, "disagree": 0}, "mean_difference": 0.12, "mean_absolute_difference_as_percent_of_the_mean_size": 5.0, "mean_absolute_difference_in_changes_between_members_as_percent_of_their_mean_size": 7.3}}}, {"quantity": "the threshold at 0 K of dissociative ionisation, in eV", "methods_and_checks": ["A threshold is the least energy that an electron has to bring for the parts at rest, with no barrier or resonance calculated, and a negative one means that the step gives out energy. Single points in PySCF, in a triple-zeta basis with diffuse functions (quadruple zeta for CCSD(T)), on ωB97X-D3(BJ) structures, with a shared spin–orbit shift and, unless the value is vertical, zero-point energy. A member may never have been made. Each ion has the lowest form that any start reached. Other isomers weren't searched for, and may lie lower. The check that follows covers only the members that are marked as within it. On 16 measured thresholds of dissociative ionisation (of halomethanes, three hydrides and three carbonyls), ωB97M-V is off by a mean of 0.25 eV (2.1%), which passes the limit of 3% that was set beforehand, as do its trends."], "members": [{"member": "e⁻ + Ir(EtCp)(cod) → Ir(cod)⁺ + EtCp + 2 e⁻ (L = cod, 1,5-cyclooctadiene)", "ωB97M-V": 10.96, "PBE0-D3(BJ)": 10.76, "r²SCAN-D4": 10.6, "B2GP-PLYP-D3(BJ)": 11.08}, {"member": "e⁻ + Ir(EtCp)(C2H4) → Ir(C2H4)⁺ + EtCp + 2 e⁻ (L = C2H4, ethylene)", "ωB97M-V": 11.39, "PBE0-D3(BJ)": 11.45, "r²SCAN-D4": 11.46, "B2GP-PLYP-D3(BJ)": 11.85}, {"member": "e⁻ + Ir(EtCp)(CO) → Ir(CO)⁺ + EtCp + 2 e⁻ (L = CO, carbonyl)", "note": "The singlet of Ir(EtCp)(CO) lies too close to its triplet to be sure of its spin.", "ωB97M-V": 11.62, "PBE0-D3(BJ)": 11.81, "r²SCAN-D4": 11.97, "B2GP-PLYP-D3(BJ)": 12.08}], "agreement": {"margin": 0.05, "all methods": {"on_each_member's_sign": {"agree": 3, "disagree": 0}, "on_each_pair's_order": {"agree": 3, "disagree": 0}}, "PBE0-D3(BJ) against ωB97M-V": {"on_each_member's_sign": {"agree": 3, "disagree": 0}, "on_each_pair's_order": {"agree": 3, "disagree": 0}, "mean_difference": 0.0167, "mean_absolute_difference_as_percent_of_the_mean_size": 1.3, "mean_absolute_difference_in_changes_between_members_as_percent_of_their_mean_size": 59.1}, "r²SCAN-D4 against ωB97M-V": {"on_each_member's_sign": {"agree": 3, "disagree": 0}, "on_each_pair's_order": {"agree": 3, "disagree": 0}, "mean_difference": 0.02, "mean_absolute_difference_as_percent_of_the_mean_size": 2.3, "mean_absolute_difference_in_changes_between_members_as_percent_of_their_mean_size": 107.6}, "B2GP-PLYP-D3(BJ) against ωB97M-V": {"on_each_member's_sign": {"agree": 3, "disagree": 0}, "on_each_pair's_order": {"agree": 3, "disagree": 0}, "mean_difference": 0.347, "mean_absolute_difference_as_percent_of_the_mean_size": 3.1, "mean_absolute_difference_in_changes_between_members_as_percent_of_their_mean_size": 51.5}}}, {"quantity": "the threshold at 0 K of dissociative attachment, with the electron on what remains, in eV", "methods_and_checks": ["A threshold is the least energy that an electron has to bring for the parts at rest, with no barrier or resonance calculated, and a negative one means that the step gives out energy. Single points in PySCF, in a triple-zeta basis with diffuse functions (quadruple zeta for CCSD(T)), on ωB97X-D3(BJ) structures, with a shared spin–orbit shift and, unless the value is vertical, zero-point energy. A member may never have been made. Each ion has the lowest form that any start reached. Other isomers weren't searched for, and may lie lower. Thresholds of attachment aren't checked against measurements."], "members": [{"member": "e⁻ + Ir(EtCp)(cod) → Ir(cod)⁻ + EtCp (L = cod, 1,5-cyclooctadiene)", "ωB97M-V": 4.74, "PBE0-D3(BJ)": 4.54, "r²SCAN-D4": 4.23, "B2GP-PLYP-D3(BJ)": 4.87}, {"member": "e⁻ + Ir(EtCp)(C2H4) → Ir(C2H4)⁻ + EtCp (L = C2H4, ethylene)", "note": "The triplet of Ir(C2H4)⁻ lies too close to its singlet to be sure of its spin. In ωB97M-V, Ir(C2H4)⁻ is a mixture of spins (⟨S²⟩ is 0.20, against 0.00 for a pure singlet), and no energy is corrected for that.", "ωB97M-V": 3.46, "PBE0-D3(BJ)": 3.33, "r²SCAN-D4": 3.14, "B2GP-PLYP-D3(BJ)": 3.75}, {"member": "e⁻ + Ir(EtCp)(CO) → Ir(CO)⁻ + EtCp (L = CO, carbonyl)", "note": "The singlet of Ir(EtCp)(CO) lies too close to its triplet to be sure of its spin.", "ωB97M-V": 2.31, "PBE0-D3(BJ)": 2.05, "r²SCAN-D4": 1.97, "B2GP-PLYP-D3(BJ)": 1.84}], "agreement": {"margin": 0.05, "all methods": {"on_each_member's_sign": {"agree": 3, "disagree": 0}, "on_each_pair's_order": {"agree": 3, "disagree": 0}}, "PBE0-D3(BJ) against ωB97M-V": {"on_each_member's_sign": {"agree": 3, "disagree": 0}, "on_each_pair's_order": {"agree": 3, "disagree": 0}, "mean_difference": -0.197, "mean_absolute_difference_as_percent_of_the_mean_size": 5.6, "mean_absolute_difference_in_changes_between_members_as_percent_of_their_mean_size": 5.3}, "r²SCAN-D4 against ωB97M-V": {"on_each_member's_sign": {"agree": 3, "disagree": 0}, "on_each_pair's_order": {"agree": 3, "disagree": 0}, "mean_difference": -0.39, "mean_absolute_difference_as_percent_of_the_mean_size": 11.1, "mean_absolute_difference_in_changes_between_members_as_percent_of_their_mean_size": 7.8}, "B2GP-PLYP-D3(BJ) against ωB97M-V": {"on_each_member's_sign": {"agree": 3, "disagree": 0}, "on_each_pair's_order": {"agree": 3, "disagree": 0}, "mean_difference": -0.0167, "mean_absolute_difference_as_percent_of_the_mean_size": 8.5, "mean_absolute_difference_in_changes_between_members_as_percent_of_their_mean_size": 31.3}}}]}